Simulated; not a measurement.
{"formula": "SrPt2Al", "space_group": "Pnma", "property": "relaxed structure and formation energy", "method": {"name": "r²SCAN", "program": "our DFT code", "known_error": "On alloys and other crystals with few anions or none in our tests, it missed measured formation enthalpies by 0.05 eV per atom and volumes by 1.5% on average. Its competing phases and elements may have used any of our builds. Put on one zero, their energies agreed within 0.13 meV per atom in nine of ten, but about one magnetic run in fifty ended in another state."}, "notes": ["A learned potential took the relaxation's first steps, and DFT finished it. No distortion of lower symmetry was looked for, except any that an order of spins or orbitals brings, so the crystal may be unstable against one.", "The values with spin–orbit coupling rest on a further run, with no atom moved. All the others leave it out. In our tests on six compounds, our DFT code and VASP differed by 0.01 eV per atom on average in the coupling's effect on the formation energy.", "The hull is built from a list of measured and predicted phases of these elements, in the same method. Most of those were relaxed by a learned potential and then loosely by DFT, which in a few left the potential's cell as it was.", "In our tests the cohesive energies of 22 transition metals missed by 0.4 eV per atom on average, and a compound carries its elements' errors in proportion.", "The states at the Fermi level are averaged over about 0.1 eV.", "A label such as Pt1 counts that element's sites, in the structure's order.", "The formation energy is relative to fcc Sr (ferromagnetic in r²SCAN, unlike the real metal; the moments lower that metal by about 8 meV per Sr atom), fcc Pt and fcc Al."], "values": {"formation_energy_eV_per_atom": -1.014, "energy_above_hull_meV_per_atom": 41, "cohesive_energy_eV_per_atom": 5.2, "band_gap_eV": 0.0, "states_at_fermi_level_per_eV_per_atom": 0.31, "unenhanced_sommerfeld_coefficient_mJ_per_K2_per_mol_of_atoms": 0.73, "density_g_per_cm3": 9.87, "volume_Å3_per_atom": 21.22, "magnetic_order": "none", "formation_energy_with_spin_orbit_eV_per_atom": -0.965, "band_gap_with_spin_orbit_eV": 0.0, "states_at_fermi_level_with_spin_orbit_per_eV_per_atom": 0.33, "dimensions_of_bonding": 3, "is_polar": false, "nearest_neighbours_Å": {"Pt–Al": 2.46, "Sr–Pt": 3.17}, "neighbours": {"Sr": "9 Pt at 3.17 to 3.42 Å and 5 Al (2 at 3.55, 1 at 3.60 and 2 at 3.63 Å)", "Pt1": "2 Al at 2.48 and 2.60 Å, 2 Pt at 2.73 Å and 5 Sr (2 at 3.19, 2 at 3.21 and 1 at 3.42 Å)", "Pt2": "3 Al (1 at 2.46 and 2 at 2.55 Å), 2 Pt at 2.73 Å and 4 Sr (1 at 3.17, 2 at 3.27 and 1 at 3.41 Å)", "Al": "5 Pt at 2.46 to 2.60 Å, 2 Al at 3.12 Å and 5 Sr (2 at 3.55, 1 at 3.60 and 2 at 3.63 Å)"}, "lowest_mixture_of_other_formulas": [{"formula": "SrPt3Al2", "space_group": "P6/mmm", "share_of_atoms": 0.75, "formation_energy_eV_per_atom": -1.106}, {"formula": "SrPt", "space_group": "P6_3/mmc", "share_of_atoms": 0.25, "formation_energy_eV_per_atom": -0.902, "structure_is_by_analogy": true}], "energy_above_that_mixture_meV_per_atom": 41}, "structure": {"cell": {"a": 7.505, "b": 4.288, "c": 10.552}, "sites": [["Sr", "4c", 0.1398, 0.25, 0.1296], ["Pt", "4c", 0.1607, 0.25, 0.8058], ["Pt", "4c", 0.193, 0.25, 0.4276], ["Al", "4c", 0.4847, 0.25, 0.8929]], "relaxed_in": "r²SCAN", "before_relaxation": {"source": "a calculated one from the Alexandria database", "space_group": "Pnma", "cell": {"a": 7.532, "b": 4.334, "c": 10.61}, "sites": [["Sr", "4c", 0.1411, 0.25, 0.1293], ["Pt", "4c", 0.1598, 0.25, 0.8058], ["Pt", "4c", 0.1935, 0.25, 0.4281], ["Al", "4c", 0.4834, 0.25, 0.8926]]}}, "notes_on_the_results": {"notes": ["Another structure of this formula, one built by analogy with a form of SrPdPt₂, in space group R-3m, lies 35 meV per atom below the crystal. That structure has a formation energy of −1.049 eV per atom and 19.1 Å³ per atom, and is listed with 12 atoms in its primitive cell. On its own mesh of k-points, that structure's gap is zero in r²SCAN.", "No lower state came from starting with parallel spins."]}, "run_times": {"relaxation_and_ground_state": ["The learned potential PET-MAD, first guess at the structure, which DFT may not use (16 atoms): 12 s on 4 vCPUs (AMD EPYC).", "Our DFT code, r²SCAN single point, 2 runs (16 atoms): 12 s (36 k-points, spin-polarised) and 32 s (96 k-points, light settings) on 4 vCPUs.", "Our DFT code, r²SCAN single point, 3 runs (16 atoms): from 11 s (96 k-points, spin-polarised, light settings) to 18 s (270 k-points) on 16 vCPUs (Intel Xeon), summing to 41 s.", "Our DFT code, r²SCAN relaxation (16 atoms, 120 k-points, 5 steps): 20 s on 16 vCPUs (Intel Xeon).", "Our DFT code, r²SCAN single point with band energies (16 atoms, 144 k-points, bands at 150 k-points): 27 s on 16 vCPUs (Intel Xeon).", "Our DFT code, r²SCAN single point with density of states (16 atoms, 72 k-points, 576-point k-mesh for the density of states): 34 s on 16 vCPUs (AMD EPYC).", "Our DFT code, r²SCAN+SOC single point with density of states (16 atoms, 72 k-points, 576-point k-mesh for the density of states): 47 s on 16 vCPUs (Intel Xeon).", "Together these used 49 vCPU-minutes."]}}